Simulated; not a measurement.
{"material": "amorphous SiO₂/largely crystalline HfO₂ with an oxide layer of 75% Ti and 25% Lu", "family": "dipole layers between amorphous silica and largely crystalline hafnia", "design": {"dopant": "Ti", "codopant": "Lu", "share": 25}, "added_cations_1e14_per_cm2": {"Lu": 1.81, "Ti": 5.44}, "method": "Learned potentials made this structure. NEP89 quenched the two films, and PET-MAD relaxed them, and then, with every mass set to 25 u, melted the middle of the stack at 5000 K, held it at 3200 K for 4.5 ps, cooled it to 1400 K in 9 ps and then to 100 K, and relaxed it. r²SCAN at 500 eV (PAW, Γ point, dipole correction) then relaxed it for up to 12 steps, towards 0.12 eV/Å. Atoms tagged 0 stayed where the potentials put them, and those tagged 2 moved as one body. The undoped stacks' and crystalline oxides' values were calculated beforehand in the DFT code, with the same PAW files. A threshold shift is the vacuum step of a blank, which is the same stack with a layer of HfO₂, less this stack's.", "check_against_measurements": "This method missed its check: for six elements, differences between mean shifts were 0.32 V off, where 0.25 was allowed and predicting no change gives 0.44. That supports a large change's direction, and not its size. The other quantities are unchecked. No measured shift was compared for Lu. Measured with Ti alone, in other stacks: about +0.25 V for 1 nm of its oxide (Maeng et al., Applied Physics Letters 96, 082905, 2010).", "limits": "There is no silicon channel, gate metal or fixed charge, and the layer was put at the interface by hand. The potentials have no explicit long-range electrostatics. PET-MAD's energies favour large dipoles more than r²SCAN's do, so it probably exaggerates differences between layers. The slab's free faces can set its gap. The melt's height is fixed by an assumed volume for each oxide, which the added thickness mostly repeats.", "note": "This is one small glass. Its step scatters from glass to glass by 0.6 to 1.2 V, depending on the layer, so only the mean of many is a prediction. A state's shares are as the DFT code divides it among the atoms, and another division would give other shares.", "zero_of_the_shifts": "The blank only adds HfO₂ to HfO₂, which should shift nothing, yet its vacuum step lies 0.26 ± 0.05 V from that of the stack with no layer, for an unknown cause. So the zero of these shifts is unsure by about that much, and those from the blank were mostly more negative than the measured ones. This layer's mean shift is negative from the blank and positive from the stack with no layer, so the calculation doesn't show which way it moves a threshold.", "threshold_shift_of_all_cells_V": {"mean": -0.099, "standard_error": 0.064, "cells": 126, "mean_from_the_stack_with_no_layer": 0.167}, "r2SCAN": {"vacuum_step_hafnia_less_silica_eV": -1.592, "slab_gap_eV": 2.762, "highest_filled_state_shares": {"Si": 0.02, "O": 0.93, "Hf": 0.02, "Ti": 0.01, "Lu": 0.02}, "lowest_empty_state_shares": {"Si": 0.01, "O": 0.21, "Hf": 0.0, "Ti": 0.78, "Lu": 0.0}, "threshold_shift_V": -0.383, "largest_force_left_eV_per_angstrom": 0.106, "dopants": {"Lu": {"effective_coordination_number": 5.73, "oxygen_bond_angstrom": 2.208, "share_of_its_oxygens_on_Si": 0.25, "share_of_its_oxygens_on_Hf": 0.75}, "Ti": {"effective_coordination_number": 4.35, "oxygen_bond_angstrom": 1.882, "share_of_its_oxygens_on_Si": 0.45, "share_of_its_oxygens_on_Hf": 0.36}}, "Si_O_Si_bridges": 42, "oxygens_on_one_Si": 12, "O_O_bonds": 0}, "structure_from_the_learned_potentials": {"cell_angstrom": [10.5, 10.5, 29.0], "elements": "Si Si O O O Si O Si Si O O Si O O Si O O O O O O Si O O Si Si Si Si O O O Si O O O O Si O Si O O O O O Si O O O Si O O Si O Si O O Si O O O Si O Si O O O O O Si O Si O O O O Hf O Hf O Hf O O Hf O Hf Hf O O Hf O O O Hf O Hf O Hf O O O Hf O Hf O Hf Hf O Hf O O O O O O O O O O O O Hf O O O O Hf Hf O O Hf O O O Hf Hf Hf O Hf O O Hf O O O O Ti O O Ti O O O O O O Ti Ti O Lu O Ti Ti Lu O O O O", "tags": "01101100010001111011011010111101100111011111110010010011101000001100010021211111222212222112121221111122111221211121212122121212122221222111221111111111111111111111111", "positions_angstrom": [[5.265, 9.789, 6.273], [7.471, 5.832, 9.352], [0.628, 5.028, 11.356], [4.364, 3.748, 6.678], [7.193, 2.431, 10.498], [9.974, 4.508, 10.376], [2.082, 4.79, 7.328], [4.171, 7.804, 8.286], [0.012, 1.104, 7.0], [2.771, 9.64, 12.293], [4.382, 6.175, 8.006], [0.307, 8.926, 6.008], [2.952, 1.602, 7.483], [8.889, 0.378, 10.276], [7.639, 8.792, 12.729], [7.348, 2.102, 14.77], [5.699, 5.517, 12.554], [5.263, 8.869, 7.65], [9.738, 2.934, 10.903], [9.169, 9.068, 12.257], [6.665, 4.502, 8.798], [3.832, 9.006, 13.324], [1.787, 2.931, 9.214], [0.81, 10.486, 6.112], [9.638, 9.5, 10.777], [8.231, 9.89, 6.245], [6.521, 6.104, 13.816], [5.535, 7.944, 10.952], [8.856, 1.459, 12.599], [0.716, 9.667, 10.795], [0.596, 0.721, 8.498], [4.534, 4.419, 12.255], [4.485, 10.278, 14.113], [3.448, 6.298, 5.637], [4.139, 8.991, 5.347], [6.71, 9.026, 11.381], [1.915, 0.08, 11.352], [4.956, 3.809, 10.796], [2.056, 1.378, 8.816], [1.514, 3.836, 13.598], [9.288, 8.264, 9.812], [4.733, 7.995, 12.39], [6.43, 6.797, 10.161], [4.44, 3.336, 13.417], [8.547, 1.764, 11.019], [1.31, 1.373, 12.11], [1.498, 8.148, 5.217], [10.365, 4.466, 8.805], [7.347, 3.625, 15.388], [6.758, 9.815, 5.586], [2.825, 8.132, 7.428], [6.031, 3.298, 9.724], [8.307, 6.558, 8.098], [2.994, 7.885, 5.82], [4.309, 8.139, 9.868], [2.747, 0.571, 10.023], [1.618, 5.232, 12.665], [8.932, 0.849, 6.637], [7.494, 7.283, 13.264], [9.318, 9.075, 5.319], [3.603, 5.219, 6.898], [0.397, 2.699, 6.889], [4.455, 2.186, 7.284], [5.073, 0.924, 6.447], [3.127, 5.242, 12.077], [8.58, 5.312, 10.446], [5.297, 2.321, 8.683], [10.45, 8.149, 7.427], [1.056, 3.74, 7.998], [3.146, 8.174, 14.557], [9.045, 8.014, 8.256], [8.076, 9.159, 7.678], [2.042, 5.666, 23.723], [0.323, 4.551, 18.222], [9.037, 5.666, 23.72], [9.093, 8.752, 17.57], [7.302, 1.99, 18.06], [3.902, 5.75, 19.524], [2.089, 7.614, 16.695], [7.323, 0.646, 19.573], [9.031, 2.856, 23.779], [2.036, 0.415, 23.729], [0.288, 1.707, 23.357], [0.292, 0.454, 21.773], [4.004, 10.372, 16.044], [9.044, 9.545, 22.26], [9.042, 0.417, 23.731], [0.288, 3.18, 21.971], [3.79, 6.955, 23.355], [7.598, 7.369, 18.337], [4.433, 6.785, 17.796], [5.539, 8.105, 23.782], [7.147, 5.87, 19.669], [5.535, 0.415, 23.716], [1.818, 8.537, 18.429], [7.297, 0.448, 21.773], [2.04, 4.293, 22.252], [9.037, 4.966, 20.093], [2.071, 4.525, 20.086], [2.161, 1.744, 19.481], [5.639, 3.154, 18.135], [5.578, 9.75, 20.049], [9.035, 4.291, 22.253], [7.275, 5.702, 21.773], [0.431, 5.874, 19.692], [3.765, 0.511, 19.704], [7.146, 4.567, 18.215], [5.532, 4.295, 22.256], [2.042, 2.858, 23.78], [10.386, 7.534, 18.694], [2.039, 8.108, 23.781], [7.334, 9.815, 18.032], [1.911, 9.786, 20.164], [5.497, 7.048, 19.963], [7.294, 8.426, 21.97], [9.036, 1.874, 19.975], [5.535, 5.663, 23.734], [9.07, 9.826, 20.041], [3.777, 0.446, 21.768], [1.968, 0.104, 15.976], [5.54, 9.537, 22.252], [5.532, 2.856, 23.78], [2.24, 7.005, 19.647], [3.79, 8.422, 21.962], [3.726, 4.121, 18.079], [3.784, 1.706, 23.349], [1.871, 3.296, 18.234], [3.786, 3.17, 21.954], [5.5, 4.471, 20.068], [7.289, 6.955, 23.357], [0.292, 8.426, 21.96], [0.294, 5.703, 21.768], [7.282, 3.176, 21.961], [0.141, 0.656, 19.686], [0.292, 6.959, 23.351], [2.041, 9.544, 22.254], [3.794, 5.699, 21.771], [5.757, 8.43, 18.375], [5.335, 1.737, 19.608], [3.588, 9.671, 18.201], [7.285, 1.709, 23.351], [9.044, 8.105, 23.783], [3.275, 5.455, 15.518], [10.396, 1.704, 14.607], [0.38, 5.548, 15.752], [8.469, 0.774, 14.465], [5.894, 3.696, 16.131], [5.201, 8.849, 16.48], [4.044, 6.981, 15.889], [9.64, 3.931, 13.63], [5.599, 6.678, 14.992], [7.398, 4.882, 14.396], [4.351, 1.677, 16.835], [1.16, 6.558, 13.462], [0.145, 1.918, 17.944], [0.093, 2.527, 12.884], [0.947, 7.181, 15.243], [9.952, 8.028, 15.874], [3.754, 3.431, 15.345], [9.228, 0.093, 16.075], [0.028, 3.914, 15.22], [0.46, 0.936, 16.326], [8.937, 3.376, 18.39], [0.314, 9.937, 17.97], [7.434, 9.893, 13.909], [8.826, 3.636, 16.179], [1.594, 2.951, 16.189]]}, "structure_after_r2SCAN": {"cell_angstrom": [10.5, 10.5, 29.0], "elements": "Si Si O O O Si O Si Si O O Si O O Si O O O O O O Si O O Si Si Si Si O O O Si O O O O Si O Si O O O O O Si O O O Si O O Si O Si O O Si O O O Si O Si O O O O O Si O Si O O O O Hf O Hf O Hf O O Hf O Hf Hf O O Hf O O O Hf O Hf O Hf O O O Hf O Hf O Hf Hf O Hf O O O O O O O O O O O O Hf O O O O Hf Hf O O Hf O O O Hf Hf Hf O Hf O O Hf O O O O Ti O O Ti O O O O O O Ti Ti O Lu O Ti Ti Lu O O O O", "tags": "01101100010001111011011010111101100111011111110010010011101000001100010021211111222212222112121221111122111221211121212122121212122221222111221111111111111111111111111", "positions_angstrom": [[5.265, 9.789, 6.273], [7.475, 5.826, 9.338], [0.599, 4.943, 11.351], [4.364, 3.748, 6.678], [7.154, 2.427, 10.492], [9.946, 4.468, 10.361], [2.082, 4.79, 7.328], [4.171, 7.804, 8.286], [0.012, 1.104, 7.0], [2.736, 9.56, 12.233], [4.382, 6.175, 8.006], [0.307, 8.926, 6.008], [2.952, 1.602, 7.483], [8.853, 0.348, 10.228], [7.621, 8.733, 12.677], [7.25, 2.028, 14.658], [5.656, 5.492, 12.484], [5.263, 8.869, 7.65], [9.707, 2.884, 10.851], [9.157, 9.057, 12.246], [6.665, 4.502, 8.798], [3.812, 8.963, 13.264], [1.786, 2.929, 9.215], [0.81, 10.486, 6.112], [9.617, 9.489, 10.757], [8.231, 9.89, 6.245], [6.492, 6.05, 13.742], [5.536, 7.927, 10.918], [8.806, 1.416, 12.54], [0.693, 9.66, 10.751], [0.596, 0.721, 8.498], [4.493, 4.394, 12.196], [4.423, 10.25, 14.053], [3.448, 6.298, 5.637], [4.139, 8.991, 5.347], [6.716, 9.002, 11.327], [1.907, 0.043, 11.316], [4.9, 3.814, 10.733], [2.056, 1.378, 8.816], [1.496, 3.759, 13.579], [9.275, 8.237, 9.815], [4.752, 7.971, 12.362], [6.423, 6.784, 10.129], [4.412, 3.288, 13.332], [8.503, 1.732, 10.972], [1.31, 1.336, 12.09], [1.498, 8.148, 5.217], [10.365, 4.466, 8.805], [7.237, 3.54, 15.288], [6.758, 9.815, 5.586], [2.825, 8.132, 7.428], [6.013, 3.307, 9.71], [8.307, 6.558, 8.098], [2.994, 7.885, 5.82], [4.298, 8.139, 9.863], [2.751, 0.56, 10.012], [1.586, 5.158, 12.648], [8.932, 0.849, 6.637], [7.49, 7.213, 13.188], [9.318, 9.075, 5.319], [3.603, 5.219, 6.898], [0.397, 2.699, 6.889], [4.455, 2.186, 7.284], [5.073, 0.924, 6.447], [3.084, 5.212, 12.048], [8.565, 5.289, 10.442], [5.297, 2.321, 8.683], [10.45, 8.149, 7.427], [1.056, 3.74, 7.998], [3.126, 8.12, 14.481], [9.045, 8.014, 8.256], [8.076, 9.159, 7.678], [1.903, 5.54, 23.6], [0.207, 4.432, 18.104], [8.898, 5.539, 23.596], [8.961, 8.632, 17.494], [7.166, 1.875, 17.951], [3.776, 5.629, 19.395], [2.025, 7.516, 16.586], [7.183, 0.531, 19.459], [8.892, 2.73, 23.656], [1.897, 0.289, 23.606], [0.15, 1.581, 23.234], [0.154, 0.327, 21.65], [3.883, 10.273, 15.965], [8.905, 9.418, 22.136], [8.903, 0.29, 23.608], [0.149, 3.054, 21.848], [3.651, 6.829, 23.232], [7.477, 7.25, 18.239], [4.336, 6.657, 17.678], [5.4, 7.979, 23.659], [7.017, 5.741, 19.544], [5.396, 0.289, 23.592], [1.68, 8.422, 18.314], [7.158, 0.322, 21.65], [1.901, 4.167, 22.129], [8.905, 4.831, 19.971], [1.939, 4.393, 19.97], [2.03, 1.617, 19.385], [5.502, 3.031, 18.018], [5.435, 9.625, 19.935], [8.896, 4.164, 22.13], [7.136, 5.576, 21.65], [0.304, 5.747, 19.571], [3.632, 0.39, 19.588], [7.009, 4.452, 18.093], [5.394, 4.169, 22.133], [1.903, 2.731, 23.657], [10.258, 7.412, 18.592], [1.901, 7.981, 23.658], [7.21, 9.706, 17.927], [1.777, 9.648, 20.047], [5.366, 6.92, 19.854], [7.155, 8.3, 21.847], [8.9, 1.738, 19.871], [5.396, 5.537, 23.611], [8.94, 9.685, 19.918], [3.638, 0.32, 21.645], [1.845, -0.026, 15.864], [5.401, 9.411, 22.129], [5.393, 2.729, 23.657], [2.109, 6.867, 19.499], [3.652, 8.296, 21.839], [3.593, 4.019, 17.945], [3.646, 1.58, 23.226], [1.756, 3.174, 18.143], [3.648, 3.044, 21.832], [5.365, 4.342, 19.947], [7.15, 6.829, 23.234], [0.154, 8.3, 21.837], [0.155, 5.577, 21.645], [7.143, 3.049, 21.838], [0.009, 0.532, 19.574], [0.153, 6.833, 23.228], [1.902, 9.417, 22.131], [3.655, 5.573, 21.648], [5.64, 8.308, 18.277], [5.196, 1.609, 19.492], [3.437, 9.562, 18.081], [7.146, 1.583, 23.228], [8.906, 7.979, 23.66], [3.213, 5.385, 15.354], [10.308, 1.635, 14.527], [0.311, 5.473, 15.707], [8.385, 0.707, 14.373], [5.779, 3.59, 16.018], [5.092, 8.762, 16.401], [3.99, 6.895, 15.778], [9.615, 3.884, 13.563], [5.588, 6.627, 14.928], [7.34, 4.801, 14.305], [4.202, 1.584, 16.753], [1.102, 6.488, 13.417], [0.027, 1.807, 17.848], [0.06, 2.467, 12.827], [0.854, 7.104, 15.18], [9.856, 7.942, 15.801], [3.616, 3.342, 15.224], [9.134, 0.008, 15.966], [-0.064, 3.846, 15.183], [0.346, 0.827, 16.232], [8.809, 3.256, 18.294], [0.186, 9.824, 17.866], [7.354, 9.815, 13.854], [8.706, 3.556, 16.094], [1.494, 2.852, 16.105]]}, "run_times": ["melt and quench of 2 cells with the learned potential PET-MAD, 64 runs (167 atoms): 2,076 to 5,847 s each on 4 vCPUs (AMD EPYC, Intel Xeon).", "r²SCAN relaxation, 128 runs (167 atoms): 122 to 1,165 s each on 16 vCPUs (AMD EPYC, Intel Xeon).", "HSE06 single point, 4 runs (167 atoms): 754 to 1,381 s each on 16 vCPUs (Intel Xeon)."]}